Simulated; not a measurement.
{"material": "A free film of monoclinic (P2₁/c) Hf0.5Zr0.5O2 with (001) faces, 2 layers of cations thick, at its crystal's own lattice, with 2 × (H2O taken up) on each face of the cell", "series": ["A free film of monoclinic (P2₁/c) Hf0.5Zr0.5O2 with (001) faces, 2 layers of cations thick, at its crystal's own lattice, with both faces ended alike. What changes is the ending.", "A free film of monoclinic (P2₁/c) Hf0.5Zr0.5O2 with (001) faces, at its crystal's own lattice, with 2 × (H2O taken up) on each face of the cell. What changes is the thickness.", "A free film of a compound in the phase monoclinic (P2₁/c) with (001) faces, 2 layers of cations thick, at its crystal's own lattice, with 2 × (H2O taken up) on each face of the cell. What changes is the compound.", "A free film of Hf0.5Zr0.5O2 with faces that come from the fluorite cube's {100}, 2 layers of cations thick, at its crystal's own lattice, with 2 × (H2O taken up) on each face of the cell. What changes is the phase and its face."], "method": "Plane-wave PAW DFT in VASP 6.6.1, with static nuclei and a 600 eV cutoff, on a neutral periodic film of Hf2Zr2O12H8 with 14 Å of vacuum and a dipole correction. It was cut from the crystal's r²SCAN+rVV10 structure (indexed on a cell of 5.109, 5.208 and 5.269 Å at 90.0°, 99.2° and 90.0°), with a face of 5.109 × 5.208 Å at 90.0°. Hf and Zr fill alternate planes, which cross the film. Energies are on a 2×2 k-mesh that is shifted off Γ. Levels are on a 2×2 one with Γ, which can miss a band's edge, and so are HSE06's energies, as differences from r²SCAN+rVV10's. One-shot HSE06 is HSE06's energy and levels on r²SCAN+rVV10's orbitals, without self-consistency. There is no vibrational energy, substrate or electrode. The learned potential PET-MAD, with an electrostatic term of ours, relaxed 1091 arrangements of a face on 1 cut of the crystal, with the inside held, and then 48 whole films. It also relaxed 1 start made from the forms that like films take at another thickness or strain, in a smaller cell or in a like compound, or from its own with Hf and Zr exchanged. This film comes from such a start. With steps from PET-MAD, r²SCAN+rVV10 relaxed 4 structures, and this is the lowest that keeps the phase. The others ended +0.05, +0.06 and +0.12 eV from it. No larger cell was searched, and no other phase unless this film or a like one fell into it. Every atom was free, with no symmetry. The other functionals' values are single points on that structure and on its crystal's. By our own marks, a film keeps its phase if at most a twentieth of its middle layers' bonds break, as few are new, and as vectors they lie within 0.42 Å of the crystal's on average. A bond that moves by over 1.2 Å counts as broken.", "known_errors": ["r²SCAN+rVV10's adsorption energies of water, with no vibrations, against 10 heats measured on oxides' powders: 39% off on average (our mark is 25%), and 10 are too large in size; the changes between them are 59% off (mark 50%), and 26 of 33 go the right way. This missed our marks.", "r²SCAN+rVV10's adsorption energies of water and ammonia, with no vibrations, against 6 from thermal desorption off single faces of TiO2 and MgO: 24% off on average (our mark is 25%), and 5 are too large in size; the changes between them are 40% off (mark 50%), and 6 of 6 go the right way. This met our marks.", "r²SCAN+rVV10's surface energies with water, against 7 measured on powders: 62% off on average (our mark is 25%), and 0 are too large in size; the changes between them are 92% off (mark 50%), and 13 of 17 go the right way. This missed our marks.", "The crystals' ionisation energies in HSE06, one-shot or self-consistent, against 9 from photoemission on oxides and GaN: 7% off on average (our mark is 10%), and 3 are too large in size; the changes between them are 71% off (mark 50%), and 24 of 27 go the right way. This missed our marks.", "A search with twice the effort, from another seed, found a lower form, by over 0.02 J/m², in 3 of 34 films with an ending or moved ions that keep their phase. The largest gain was 0.09 J/m², or 8% of their mean surface energy.", "The records give the forms so found, but a film with no such start may have missed as much.", "With hydrogen on the faces, the levels depend on which of several nearly tied arrangements is lowest. In 33 of our first 94 watered films with several forms, those within 0.1 eV of each other differed by over 0.5 eV in the vacuum's step, and by up to 1.9 eV, or 30% of an ionisation energy.", "In PBEsol, Quantum ESPRESSO's energies for each area differ from VASP's by 1.1% on average, in 82 of our bare films.", "On average over the 306 of our bare Hf0.5Zr0.5O2 films that had both, one-shot HSE06 differs from self-consistent HSE06 by 0.2% in the energy for each area, +0.05 eV (+0.6%) in the ionisation energy and +0.13 eV (+2.4%) in the gap."], "doubts": ["Some of these results are doubtful; see the notes after them."], "thickness_at_the_crystal's_density_nm": 0.52, "r²SCAN+rVV10_phase": "Of the 14 bonds that its middle has as cut, it has broken 0, and it has made 0 new. As vectors they lie 0.10 Å from the crystal's. The coordination there is 6.6. So it keeps its phase.", "energies": {"about": "The film's energy over that of its crystal and the gases, for the area of its two faces, so it's their mean. The cell takes up 4 H2O, as free molecules at 0 K.", "surface_energy_J_per_m2": {"r²SCAN+rVV10": -0.057, "r²SCAN": -0.09, "PBEsol": -0.14, "LDA": -0.397, "one-shot HSE06": 0.033, "HSE06": 0.028}, "the_compound's_usual_phase": "monoclinic (P2₁/c)", "the_film's_energy_over_that_phase's_crystal_and_the_gases_meV_per_cation": {"r²SCAN+rVV10": -46.5, "r²SCAN": -74.2, "PBEsol": -115.7, "LDA": -329.6, "one-shot HSE06": 27.4, "HSE06": 23.0}, "its_own_crystal's_part_of_that_meV_per_cation": {"r²SCAN+rVV10": 0.4, "r²SCAN": 0.3, "PBEsol": 0.1, "LDA": 0.3, "one-shot HSE06": 0.1, "HSE06": 0.1}, "coverage": "7.52 × (H2O taken up) per nm²", "energy_of_the_change_from_the_bare_film_eV": {"for": "each (H2O taken up)", "r²SCAN+rVV10": -1.808, "r²SCAN": -1.65, "PBEsol": -1.619, "LDA": -2.05, "one-shot HSE06": -1.444, "HSE06": -1.446, "methods_agree_on_the_sign": "yes"}}, "r²SCAN+rVV10_stress": {"about": "The film's stress beyond its crystal's, as the mean of its two faces. It's positive where a face would shrink, and x is along the cell's first axis.", "surface_stress_N_per_m": {"xx": 0.21, "yy": 1.26, "xy": 0.49}}, "levels_eV": {"the_top's_vacuum_over_the_bottom's": {"r²SCAN+rVV10": 0.12, "r²SCAN": 0.12, "PBEsol": 0.12, "LDA": 0.11, "HSE06": 0.11}, "about_the_edges": "Against the vacuum beside each face. The film's own edges are its last filled and first empty levels, wherever in the film they lie. The crystal's edges are those of the bulk, placed by the mean potential at the middle layers' cations, so they leave out surface states and confinement.", "the_film's_own_edges": {"r²SCAN+rVV10": {"top": {"ionisation_energy": 6.54, "electron_affinity": 1.92}, "bottom": {"ionisation_energy": 6.42, "electron_affinity": 1.8}, "gap": 4.62}, "one-shot HSE06": {"top": {"ionisation_energy": 7.32, "electron_affinity": 1.46}, "bottom": {"ionisation_energy": 7.2, "electron_affinity": 1.34}, "gap": 5.86}, "HSE06": {"top": {"ionisation_energy": 7.28, "electron_affinity": 1.51}, "bottom": {"ionisation_energy": 7.17, "electron_affinity": 1.4}, "gap": 5.77}}, "the_crystal's_edges": {"r²SCAN+rVV10": {"top": {"ionisation_energy": 6.4, "electron_affinity": 2.08}, "bottom": {"ionisation_energy": 6.28, "electron_affinity": 1.96}, "gap": 4.32}, "one-shot HSE06": {"top": {"ionisation_energy": 7.13, "electron_affinity": 1.63}, "bottom": {"ionisation_energy": 7.01, "electron_affinity": 1.51}, "gap": 5.51}, "HSE06": {"top": {"ionisation_energy": 7.1, "electron_affinity": 1.69}, "bottom": {"ionisation_energy": 6.99, "electron_affinity": 1.58}, "gap": 5.41}}, "change_in_the_crystal's_ionisation_energy_from_the_bare_film_as_the_faces'_mean": {"r²SCAN+rVV10": -0.99, "one-shot HSE06": -1.0, "HSE06": -1.01, "methods_agree_on_the_sign": "yes"}}, "r²SCAN+rVV10_structure": {"about": "Coordinations are Hoppe's effective ones, with their weighted bond lengths. An anion's charge is Bader's, with its hydrogens'. A face's anions are those down to 1.2 Å under its outer layer of cations.", "space_group_within_0.05_A": "P1", "its_cut_leaves_two_like_faces": true, "the_crystal": {"coordination": 6.7, "bond_A": 2.134, "bader_charge_e": 2.66, "anions": ["4 O on 3 cations at 2.09 Å, -1.31 e", "4 O on 4 cations at 2.20 Å, -1.36 e"]}, "layers_of_cations_from_the_top": {"coordination": [6.6, 6.6], "bond_A": [2.139, 2.138], "bader_charge_e": [2.66, 2.66]}, "spacings_between_them_A": [2.65], "their_changes_from_the_crystal's_percent": [1.9], "each_face's_anions_and_any_foreign_ones_inside": {"top": ["1 O on 2 cations at 2.04 Å, -1.28 e", "1 O on 3 cations at 2.11 Å, -1.31 e", "1 O on 4 cations at 2.19 Å, -1.34 e", "2 OH on 2 cations at 2.19 Å, -0.70 e", "1 OH2 on 1 cation at 2.36 Å, +0.02 e"], "bottom": ["1 O on 2 cations at 2.04 Å, -1.28 e", "1 O on 3 cations at 2.10 Å, -1.31 e", "1 O on 4 cations at 2.19 Å, -1.34 e", "2 OH on 2 cations at 2.19 Å, -0.70 e", "1 OH2 on 1 cation at 2.33 Å, +0.02 e"]}, "cell_A": [[5.109, 0.0, 0.0], [0.0, 5.208, 0.0], [0.0, 0.0, 21.0]], "fractional_positions": {"O": "0.0771 0.7644 0.6671; 0.7599 0.2831 0.6260; 0.5963 0.7699 0.6115; 0.2763 0.1584 0.5867; 0.1513 0.6536 0.5403; 0.8018 0.2382 0.5069; 0.7093 0.7572 0.4917; 0.3672 0.3437 0.4589; 0.2439 0.8467 0.4125; 0.9198 0.2282 0.3875; 0.7543 0.7237 0.3721; 0.4465 0.2290 0.3332", "H": "0.6741 0.2436 0.6656; 0.9987 0.5940 0.6630; 0.2663 0.7431 0.6618; 0.3992 0.0188 0.5995; 0.1187 0.9854 0.4001; 0.2572 0.2512 0.3372; 0.5257 0.3994 0.3363; 0.8388 0.7709 0.3329", "Zr": "0.9107 0.9481 0.5727; 0.0163 0.5271 0.4458", "Hf": "0.5020 0.4708 0.5524; 0.6056 0.0482 0.4270"}}, "notes_on_the_results": {"doubts": ["The bare film that its change counts from is only metastable, 0.45 J/m² over one that has left the phase, in r²SCAN+rVV10."]}, "run_times": ["a crystal's r²SCAN+rVV10 relaxation in VASP, with steps from PET-MAD, 2 runs (12 atoms): 255 to 263 s each on 16 vCPUs (AMD EPYC).", "a search of the faces with the learned potential PET-MAD, 5 runs (12 to 24 atoms): 91 to 409 s each on 16 vCPUs (AMD EPYC, Intel Xeon).", "a film's r²SCAN+rVV10 relaxation in VASP, with steps from PET-MAD, 5 runs (12 atoms): 172 to 770 s each on 8 vCPUs (AMD EPYC).", "a film's r²SCAN+rVV10 relaxation in VASP, with steps from PET-MAD, 4 runs (24 atoms): 218 to 474 s each on 16 vCPUs (AMD EPYC, Intel Xeon).", "relaxations with the learned potential PET-MAD, 3 runs (12 to 24 atoms): 24 to 35 s each on 8 vCPUs (AMD EPYC, Intel Xeon).", "a film's single points in VASP, in r²SCAN+rVV10, r²SCAN, PBEsol and the LDA, with Bader's charges by critic2 (24 atoms): 230 s on 16 vCPUs (Intel Xeon).", "a film's one-shot HSE06 single point in VASP, after one in r²SCAN+rVV10, 2 runs (12 to 24 atoms): 96 to 129 s each on 16 vCPUs (AMD EPYC).", "a film's HSE06 single point in VASP, after one in r²SCAN+rVV10, 2 runs (12 to 24 atoms): 275 to 789 s each on 16 vCPUs (AMD EPYC, Intel Xeon).", "a crystal's single points in VASP, in r²SCAN+rVV10, r²SCAN, PBEsol and the LDA, with Bader's charges by critic2 (12 atoms): 230 s on 8 vCPUs (AMD EPYC).", "a crystal's one-shot HSE06 single point in VASP, after one in r²SCAN+rVV10, 3 runs (12 atoms): 151 to 210 s each on 8 vCPUs (AMD EPYC).", "a crystal's HSE06 single point in VASP, after one in r²SCAN+rVV10 (12 atoms): 619 s on 16 vCPUs (Intel Xeon).", "a crystal's single points in VASP, in r²SCAN+rVV10, r²SCAN, PBEsol and the LDA, with Bader's charges by critic2, 2 runs (12 atoms): 261 to 322 s each on 16 vCPUs (AMD EPYC).", "a crystal's HSE06 single point in VASP, after one in r²SCAN+rVV10, 2 runs (12 atoms): 861 to 929 s each on 32 vCPUs (AMD EPYC).", "a film's single points in VASP, in r²SCAN+rVV10, r²SCAN, PBEsol and the LDA, with Bader's charges by critic2 (12 atoms): 183 s on 8 vCPUs (Intel Xeon).", "a molecule's r²SCAN+rVV10 relaxation in VASP, and its single points in the other functionals (3 atoms): 457 s on 16 vCPUs (AMD EPYC)."]}